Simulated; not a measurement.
{"formula": "BaLaAgTe3", "space_group": "P2_1/m", "property": "effective masses", "method": {"name": "r²SCAN+rVV10 without spin–orbit coupling or phonons, as the bare bands' conductivity masses, averaged over each edge's carriers at 300 K", "program": "The DFT code and BoltzTraP2 26.3.1", "known_error": "In our tests against HSE06 with spin–orbit coupling, r²SCAN's mean masses were 8% off for the electrons of 12 semiconductors and 13% off for the holes of nine, which were mostly too light."}, "notes": ["A carrier's mass is the harmonic mean over directions.", "The distance to the next band is the least at one k-point, among the states within 0.1 eV of the edge.", "Spin–orbit coupling on its heavy atoms can change the masses markedly.", "Coordinates of k are in the reciprocal axes of the conventional cell.", "The remaining notes are on the crystal's structure and ground state.", "r²SCAN+rVV10 puts Cu's and Ag's filled d levels too high, so such a compound's gap is typically 0.6 to 1.1 eV too narrow, and can close.", "With spin–orbit coupling a gap in r²SCAN+rVV10 is usually too narrow, so it needn't be nearer the real one than the gap without."], "caution": "The crystal's structure or ground state is in some doubt; see the notes after the results.", "values": {"electron_mass_mₑ": 0.51, "electron_masses_by_direction_mₑ": {"along b": 0.31, "at 2° from a": 0.4, "at 2° from the normal to the ab plane": 9.1}, "electron_density_of_states_mass_mₑ": 0.81, "effective_density_of_conduction_states_at_300_K_per_cm3": 1.8e+19, "conduction_bottom_at": "zone-boundary point k = (0, 0, 0.5)", "distance_to_the_next_conduction_band_eV": 0.43, "hole_mass_mₑ": 0.93, "hole_masses_by_direction_mₑ": {"along b": 0.35, "at 11° from the normal to the bc plane": 3.1, "at 11° from c": 14}, "hole_density_of_states_mass_mₑ": 1.8, "effective_density_of_valence_states_at_300_K_per_cm3": 6.1e+19, "valence_top_at": "Γ", "distance_to_the_next_valence_band_eV": 0.11}, "structure": {"cell": {"a": 9.491, "b": 4.591, "c": 10.1, "beta": 103.83}, "sites": [["Ag", "2e", 0.0801, 0.25, 0.0812], ["Ba", "2e", 0.1893, 0.25, 0.7419], ["La", "2e", 0.6763, 0.25, 0.6649], ["Te", "2e", 0.0978, 0.25, 0.3683], ["Te", "2e", 0.5616, 0.25, 0.3337], ["Te", "2e", 0.766, 0.25, 0.9876]], "relaxed_in": "r²SCAN+rVV10", "starting_structure": "a calculated one from the Open Quantum Materials Database"}, "ground_state": {"method": "r²SCAN+rVV10", "program": "dft", "energy_above_hull_meV_per_atom": 24, "magnetic_order": "none"}, "notes_on_the_results": {"notes": ["The remaining notes are on the crystal's structure and ground state.", "The crystal's relaxation moved far from the starting structure.", "The crystal lies 24 meV per atom above another structure of this formula, one built by analogy with a form of BaYAgTe₃, in space group Cmcm."]}, "run_times": {"this_property": ["r²SCAN+rVV10 single point with band energies, 6 runs (12 atoms, 30 k-points): from 9 s (bands at 44 k-points) to 34 s (bands at 320 k-points) on 16 vCPUs (AMD EPYC), summing to 2.1 min.", "BoltzTraP2, band interpolation and Boltzmann transport (12 atoms, 5 bands, 660 irreducible k-points): 16 s on 4 vCPUs (Intel Xeon).", "Together these used 34 vCPU-minutes."]}}